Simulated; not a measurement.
{"material": "amorphous SiO₂/largely crystalline HfO₂ with an oxide layer of 75% Y and 25% Gd", "family": "dipole layers between amorphous silica and largely crystalline hafnia", "design": {"dopant": "Y", "codopant": "Gd", "share": 25}, "added_cations_1e14_per_cm2": {"Gd": 1.81, "Y": 5.44}, "method": "Learned potentials made this structure. NEP89 quenched the two films, and PET-MAD relaxed them, and then, with every mass set to 25 u, melted the middle of the stack at 5000 K, held it at 3200 K for 4.5 ps, cooled it to 1400 K in 9 ps and then to 100 K, and relaxed it. r²SCAN in VASP at 420 eV (PAW, Γ point, dipole correction) then relaxed it for up to 12 steps, towards 0.12 eV/Å. Atoms tagged 0 stayed where the potentials put them, and those tagged 2 moved as one body. A threshold shift is the vacuum step of a blank, which is the same stack with a layer of HfO₂, less this stack's. The learned potential is poor for open 4f shells, so it melted Y in place of Gd, and only the DFT relaxation tells the two apart. There Gd is trivalent, with its 4f electrons held in the core, so their levels are left out of the gap. Our DFT code has no PAW file of Eu, Gd or Yb with 4f in the core, so VASP calculated these cells. The undoped ones are our DFT code's.", "check_against_measurements": "This method missed its check: for six elements, differences between mean shifts were 0.32 V off, where 0.25 was allowed and predicting no change gives 0.44. That supports a large change's direction, and not its size. The other quantities are unchecked. Measured with Gd alone, in other stacks: about −0.35 V from a cap of unknown dose, though +0.11 V without the gate's silicon overlayer (Caraveo-Frescas et al., Applied Physics Letters, 2012). Measured with Y alone, in other stacks: −0.14 V for 0.1 nm of its oxide, and −0.22 V for 0.7 nm (Zheng et al., IEEE Transactions on Electron Devices, 2022).", "limits": "There is no silicon channel, gate metal or fixed charge, and the layer was put at the interface by hand. The potentials have no explicit long-range electrostatics. PET-MAD's energies favour large dipoles more than r²SCAN's do, so it probably exaggerates differences between layers. The slab's free faces can set its gap. The melt's height is fixed by an assumed volume for each oxide, which the added thickness mostly repeats.", "note": "This is one small glass. Its step scatters from glass to glass by 0.6 to 1.2 V, depending on the layer, so only the mean of many is a prediction. A state's shares are of its weight inside VASP's PAW spheres, and another division would give other shares.", "zero_of_the_shifts": "The blank only adds HfO₂ to HfO₂, which should shift nothing, yet its vacuum step lies 0.26 ± 0.05 V from that of the stack with no layer, for an unknown cause. So the zero of these shifts is unsure by about that much, and those from the blank were mostly more negative than the measured ones.", "threshold_shift_of_all_cells_V": {"mean": -0.417, "standard_error": 0.066, "cells": 128, "mean_from_the_stack_with_no_layer": -0.152}, "r2SCAN": {"vacuum_step_hafnia_less_silica_eV": -1.525, "slab_gap_eV": 3.728, "highest_filled_state_shares": {"O": 0.94, "Si": 0.0, "Hf": 0.04, "Y": 0.02, "Gd": 0.0}, "lowest_empty_state_shares": {"O": 0.25, "Si": 0.0, "Hf": 0.66, "Y": 0.07, "Gd": 0.01}, "threshold_shift_V": -0.15, "largest_force_left_eV_per_angstrom": 1.708, "dopants": {"Gd": {"effective_coordination_number": 4.69, "oxygen_bond_angstrom": 2.284, "share_of_its_oxygens_on_Si": 0.33, "share_of_its_oxygens_on_Hf": 0.56}, "Y": {"effective_coordination_number": 4.95, "oxygen_bond_angstrom": 2.248, "share_of_its_oxygens_on_Si": 0.28, "share_of_its_oxygens_on_Hf": 0.72}}, "Si_O_Si_bridges": 41, "oxygens_on_one_Si": 14, "O_O_bonds": 0}, "structure_from_the_learned_potentials": {"cell_angstrom": [10.5, 10.5, 30.0], "elements": "O O O Si O O O Si Si Si O O O O Si O O O O O O O O O O Si Si O O O Si Si O Si O O Si O O O Si Si Si O Si O O Si O O O O O O O O Si O Si O O Si Si O Si O Si Si O Si O O O Hf O O Hf O O Hf O O O Hf O O Hf Hf Hf O O Hf Hf O O O Hf Hf O O O O O O O Hf O Hf Hf Hf O O O O O O O Hf O O Hf O O Hf O Hf O O O Hf Hf O Hf O O O O O O O O Hf Hf O Y O O Gd Y O O O Y Gd O O O Y O O Y Y O O", "tags": "10011101101011011000001010011010111000100000101001110010001011000011011122122111111212222111221121222212211112121222111122112111111121211222212111111111111111111111", "positions_angstrom": [[0.21, 8.574, 12.684], [8.244, 7.063, 5.457], [1.873, 1.411, 7.277], [3.138, 7.634, 16.922], [5.174, 7.602, 13.908], [2.331, 6.476, 10.508], [1.326, 9.439, 7.546], [7.847, 5.749, 11.391], [9.929, 2.648, 9.999], [7.905, 9.722, 8.753], [5.091, 0.553, 11.259], [9.821, 8.393, 6.736], [9.17, 6.642, 11.656], [3.477, 7.874, 18.565], [4.308, 3.884, 6.666], [9.716, 5.488, 17.66], [5.42, 3.134, 10.666], [9.495, 9.501, 9.082], [7.973, 9.884, 5.542], [5.726, 4.216, 5.942], [7.394, 2.097, 5.81], [3.8, 10.243, 7.771], [7.988, 4.319, 12.109], [7.485, 3.846, 7.859], [7.469, 5.752, 9.799], [7.238, 3.66, 6.246], [0.405, 1.994, 7.026], [0.667, 2.356, 10.973], [6.546, 2.22, 12.802], [1.698, 5.361, 8.013], [5.925, 9.678, 11.298], [2.68, 9.256, 8.394], [3.017, 4.01, 10.439], [1.508, 5.85, 13.806], [8.616, 2.083, 10.912], [7.784, 0.582, 7.872], [1.443, 4.853, 6.482], [3.001, 4.612, 5.972], [2.302, 7.254, 13.619], [8.394, 4.509, 5.468], [8.338, 4.94, 8.717], [3.43, 1.327, 7.666], [1.965, 6.646, 8.952], [0.536, 7.417, 9.009], [9.676, 7.387, 13.005], [4.382, 4.26, 8.27], [9.469, 4.201, 9.66], [0.031, 8.687, 8.138], [7.431, 8.528, 7.714], [2.362, 9.674, 9.895], [3.866, 2.342, 12.758], [6.759, 9.613, 12.649], [0.649, 3.451, 6.389], [0.347, 5.81, 5.679], [6.915, 9.616, 10.013], [4.195, 2.248, 6.579], [9.213, 5.822, 5.994], [9.158, 5.789, 7.621], [5.181, 2.053, 11.901], [9.852, 1.128, 6.146], [4.818, 8.375, 11.402], [2.844, 5.226, 11.433], [8.248, 0.815, 6.318], [3.086, 7.684, 8.333], [8.273, 8.459, 6.299], [10.147, 2.132, 8.421], [5.17, 7.061, 12.398], [4.227, 3.357, 9.6], [3.798, 1.894, 9.138], [8.085, 2.708, 12.337], [10.435, 6.279, 13.981], [6.648, 6.563, 12.078], [9.306, 1.172, 22.267], [5.382, 10.009, 22.968], [2.058, 4.842, 14.875], [4.109, 2.866, 24.165], [5.582, 6.329, 22.655], [10.32, 9.669, 16.24], [9.558, 8.117, 21.731], [2.505, 4.196, 20.422], [10.458, 10.395, 20.328], [8.924, 3.991, 21.888], [1.5, 4.788, 18.746], [3.002, 7.892, 23.911], [6.84, 5.422, 18.372], [1.214, 4.542, 22.472], [5.476, 2.796, 22.625], [7.936, 1.129, 23.803], [0.544, 6.538, 22.455], [3.346, 8.941, 16.012], [3.153, 2.374, 19.857], [4.442, 9.438, 19.632], [2.762, 4.545, 23.774], [3.563, 9.846, 24.36], [0.79, 2.87, 20.59], [7.445, 6.9, 21.54], [0.144, 2.74, 22.732], [0.404, 1.132, 16.574], [6.181, 8.277, 23.457], [7.03, 6.117, 24.152], [3.968, 4.449, 22.129], [6.496, 4.515, 22.248], [6.73, 10.405, 15.49], [8.896, 9.65, 23.765], [1.308, 8.487, 23.002], [10.373, 3.673, 18.429], [5.418, 5.977, 20.547], [1.64, 0.955, 19.65], [7.257, 4.639, 20.34], [8.157, 7.751, 23.326], [7.818, 10.244, 19.16], [9.305, 2.799, 24.284], [2.699, 9.945, 20.333], [1.631, 2.875, 24.337], [1.732, 6.3, 24.216], [1.286, 0.883, 22.796], [7.387, 7.637, 16.21], [7.991, 5.811, 16.753], [2.278, 10.226, 13.0], [0.676, 3.18, 16.709], [10.393, 9.979, 22.203], [4.036, 7.919, 22.253], [6.029, 8.109, 18.8], [7.505, 2.232, 15.423], [6.32, 0.186, 24.542], [4.965, 2.525, 18.511], [8.864, 1.356, 16.433], [8.926, 7.856, 18.678], [3.737, 2.644, 16.897], [5.024, 6.3, 18.652], [6.766, 8.691, 14.397], [6.141, 2.977, 20.269], [8.068, 4.443, 23.65], [4.711, 0.46, 18.412], [6.599, 1.068, 22.238], [1.294, 6.353, 20.64], [4.029, 4.508, 18.873], [6.83, 2.882, 24.133], [9.46, 6.175, 23.662], [3.986, 1.07, 22.289], [4.187, 6.157, 24.174], [7.565, 8.417, 20.015], [2.861, 1.265, 23.936], [10.319, 1.614, 18.581], [2.246, 8.634, 11.668], [5.919, 9.445, 20.996], [1.592, 7.194, 16.843], [3.692, 0.611, 16.257], [8.273, 9.616, 17.045], [8.813, 2.305, 13.724], [8.512, 7.959, 13.929], [8.551, 3.532, 19.285], [8.615, 1.45, 20.053], [1.808, 1.809, 12.766], [1.995, 0.505, 17.745], [4.187, 5.812, 12.097], [1.65, 4.906, 12.442], [1.342, 9.06, 14.672], [7.715, 4.234, 15.665], [4.101, 6.32, 16.739], [2.62, 4.448, 16.785], [0.475, 7.037, 18.707], [1.763, 0.99, 15.111], [6.342, 2.353, 17.122]]}, "structure_after_r2SCAN": {"cell_angstrom": [10.5, 10.5, 30.0], "elements": "O O O Si O O O Si Si Si O O O O Si O O O O O O O O O O Si Si O O O Si Si O Si O O Si O O O Si Si Si O Si O O Si O O O O O O O O Si O Si O O Si Si O Si O Si Si O Si O O O Hf O O Hf O O Hf O O O Hf O O Hf Hf Hf O O Hf Hf O O O Hf Hf O O O O O O O Hf O Hf Hf Hf O O O O O O O Hf O O Hf O O Hf O Hf O O O Hf Hf O Hf O O O O O O O O Hf Hf O Y O O Gd Y O O O Y Gd O O O Y O O Y Y O O", "tags": "10011101101011011000001010011010111000100000101001110010001011000011011122122111111212222111221121222212211112121222111122112111111121211222212111111111111111111111", "positions_angstrom": [[-0.03, 8.73, 13.123], [8.244, 7.063, 5.457], [1.873, 1.411, 7.277], [3.43, 8.34, 16.982], [5.434, 7.87, 14.003], [2.364, 6.517, 10.511], [1.326, 9.439, 7.546], [7.941, 5.831, 11.446], [9.963, 2.692, 9.975], [7.905, 9.722, 8.753], [5.286, 0.605, 11.432], [9.821, 8.393, 6.736], [9.228, 6.726, 11.919], [3.803, 8.692, 18.571], [4.308, 3.884, 6.666], [9.731, 6.384, 17.17], [5.518, 3.123, 10.625], [9.495, 9.501, 9.082], [7.973, 9.884, 5.542], [5.726, 4.216, 5.942], [7.394, 2.097, 5.81], [3.8, 10.243, 7.771], [8.118, 4.375, 12.088], [7.485, 3.846, 7.859], [7.599, 5.844, 9.843], [7.238, 3.66, 6.246], [0.405, 1.994, 7.026], [0.731, 2.505, 10.915], [6.683, 2.352, 12.838], [1.698, 5.361, 8.013], [6.104, 9.727, 11.381], [2.68, 9.256, 8.394], [3.174, 4.085, 10.557], [1.794, 6.119, 13.875], [8.706, 2.094, 10.944], [7.784, 0.582, 7.872], [1.443, 4.853, 6.482], [3.001, 4.612, 5.972], [2.366, 7.622, 13.548], [8.394, 4.509, 5.468], [8.338, 4.94, 8.717], [3.43, 1.327, 7.666], [1.965, 6.646, 8.952], [0.536, 7.417, 9.009], [9.683, 7.322, 13.368], [4.382, 4.26, 8.27], [9.477, 4.212, 9.627], [0.031, 8.687, 8.138], [7.431, 8.528, 7.714], [2.342, 9.675, 9.889], [4.017, 2.473, 12.796], [7.127, 9.597, 12.626], [0.649, 3.451, 6.389], [0.347, 5.81, 5.679], [6.947, 9.651, 10.013], [4.195, 2.248, 6.579], [9.213, 5.822, 5.994], [9.158, 5.789, 7.621], [5.324, 2.151, 11.946], [9.852, 1.128, 6.146], [4.964, 8.501, 11.512], [2.968, 5.358, 11.483], [8.248, 0.815, 6.318], [3.086, 7.684, 8.333], [8.273, 8.459, 6.299], [10.147, 2.132, 8.421], [5.288, 7.226, 12.511], [4.272, 3.354, 9.614], [3.798, 1.894, 9.138], [8.22, 2.782, 12.357], [10.694, 6.301, 14.198], [6.691, 6.55, 12.142], [9.722, 1.982, 22.278], [5.798, 10.819, 22.979], [2.718, 5.333, 14.899], [4.525, 3.676, 24.177], [5.998, 7.139, 22.666], [10.507, 10.309, 16.299], [10.026, 8.894, 21.78], [2.565, 5.039, 20.364], [10.845, 11.24, 20.33], [9.318, 4.781, 21.89], [1.23, 5.244, 18.651], [3.418, 8.702, 23.923], [7.048, 6.077, 18.128], [1.63, 5.352, 22.484], [5.892, 3.606, 22.636], [8.352, 1.939, 23.815], [0.96, 7.348, 22.466], [3.521, 9.608, 15.994], [3.482, 3.251, 19.776], [4.672, 10.183, 19.749], [3.178, 5.355, 23.786], [3.979, 10.657, 24.372], [1.284, 3.488, 20.824], [7.79, 7.848, 21.597], [0.56, 3.55, 22.743], [0.718, 1.729, 16.586], [6.597, 9.088, 23.468], [7.446, 6.927, 24.164], [4.384, 5.259, 22.141], [6.912, 5.325, 22.26], [7.194, 10.927, 15.336], [9.312, 10.46, 23.777], [1.724, 9.297, 23.014], [10.205, 4.415, 17.657], [5.937, 6.718, 20.475], [2.005, 1.812, 19.658], [7.517, 5.374, 20.249], [8.573, 8.561, 23.338], [8.19, 11.074, 19.248], [9.721, 3.609, 24.296], [2.994, 10.805, 20.44], [2.047, 3.685, 24.349], [2.148, 7.11, 24.228], [1.702, 1.693, 22.808], [7.218, 8.43, 16.486], [8.027, 6.509, 16.294], [2.04, 10.545, 12.852], [0.808, 3.755, 16.188], [10.809, 10.789, 22.215], [4.452, 8.729, 22.265], [6.305, 8.924, 18.894], [7.701, 2.573, 15.402], [6.736, 0.996, 24.554], [5.16, 3.224, 18.53], [9.072, 2.07, 16.68], [9.191, 8.635, 18.794], [3.828, 3.444, 17.061], [5.395, 7.095, 18.619], [6.96, 9.018, 14.516], [6.349, 3.804, 20.197], [8.484, 5.253, 23.662], [4.922, 1.239, 18.571], [7.015, 1.878, 22.25], [1.608, 6.997, 20.565], [3.992, 5.578, 18.958], [7.246, 3.692, 24.145], [9.876, 6.985, 23.674], [4.402, 1.88, 22.301], [4.603, 6.967, 24.186], [7.816, 9.276, 20.094], [3.277, 2.075, 23.947], [10.788, 2.608, 18.558], [1.895, 8.808, 11.688], [6.223, 10.293, 21.021], [1.921, 7.713, 16.963], [4.02, 1.382, 16.253], [8.483, 10.297, 17.163], [9.013, 2.48, 13.728], [8.427, 7.441, 14.474], [8.822, 4.325, 19.156], [9.143, 2.287, 20.05], [1.864, 2.247, 12.77], [2.266, 1.206, 17.75], [4.23, 6.034, 12.217], [1.805, 5.069, 12.553], [1.488, 9.596, 14.743], [7.925, 4.641, 15.635], [4.427, 7.065, 16.753], [2.818, 5.29, 16.906], [0.557, 7.591, 18.663], [2.009, 1.463, 15.081], [6.197, 2.626, 16.78]]}, "run_times": ["melt and quench of 2 cells with the learned potential PET-MAD, 64 runs (164 atoms): 2,762 to 4,802 s each on 4 vCPUs (AMD EPYC, Intel Xeon).", "r²SCAN relaxation in VASP, 128 runs (164 atoms): 996 to 7,577 s each on 16 vCPUs (AMD EPYC, Intel Xeon).", "HSE06 single point in VASP, 4 runs (164 atoms): 1,537 to 2,194 s each on 16 vCPUs (AMD EPYC, Intel Xeon)."]}